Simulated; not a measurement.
{"formula": "Ag2HgGeTe4", "space_group": "I-4", "property": "surface energy and band edges", "of": {"face": "(1 0 3)", "terminations": ["half a plane of Ag, with Te at 0.47 Å beneath it as cut", "half a plane of Ag, with Te at 0.55 Å beneath it as cut"]}, "method": {"name": "r²SCAN+rVV10 on a slab", "program": "dft"}, "notes": ["The cut leaves half of one plane on each side, and a face that ends in a whole plane can have very different values.", "The cut breaks 4.1 Ag–Te (2.75 to 2.79 Å), 2.7 Hg–Te (2.82 Å) and 1.4 Ge–Te (2.62 Å) bonds per nm², for the two new faces together.", "The slab's two sides differ, so its energy and stress are their means, and any pair of numbers is in the order of the terminations.", "The slab is bare and stoichiometric. A learned potential (PET-OMat) chose its cut.", "The values leave out spin–orbit coupling.", "The remaining notes are on the crystal's structure and ground state.", "r²SCAN+rVV10 puts Cu's and Ag's filled d levels too high, so such a compound's gap is typically 0.6 to 1.1 eV too narrow, and can close.", "With spin–orbit coupling a gap in r²SCAN+rVV10 is usually too narrow, so it needn't be nearer the real one than the gap without."], "caution": "Some of these results are doubtful; see the notes after them.", "structure": {"cell": {"a": 6.38, "c": 12.457}, "sites": [["Ag", "2a", 0, 0, 0], ["Ag", "2c", 0, 0.5, 0.25], ["Hg", "2b", 0, 0, 0.5], ["Ge", "2d", 0, 0.5, 0.75], ["Te", "8g", 0.2333, 0.2568, 0.8696]], "relaxed_in": "r²SCAN+rVV10", "starting_structure": "a calculated one, made by putting other elements into a structure from the Materials Project or the Crystallography Open Database and relaxing it with the learned potential PET-OMat", "slab": {"atoms": 80, "thickness_A": 17.4, "surface_cell": {"a": 11.85, "b": 12.76, "gamma": 74.4}}}, "values": {"mean_surface_energy_J_per_m2": null, "ionisation_energy_eV": null, "electron_affinity_eV": null}, "ground_state": {"method": "r²SCAN+rVV10", "program": "dft", "energy_above_hull_meV_per_atom": 7, "magnetic_order": "none"}, "notes_on_the_results": {"notes": ["As cut, the slab seems to have an electric field inside, from a polar cut or from charge that passes between its sides, and it wasn't relaxed. Another termination of this face needn't have one. Such a field tilts a slab's levels, and makes its energy depend on its thickness. So its figures are unreliable, and none is given as a value."], "on_the_method": {"known_error": "None applies, since it gives no value."}}, "run_times": {"this_property": ["The learned potential PET-OMat, first guess at the structure, which DFT may not use (8 atoms): 10 s on 4 vCPUs (AMD EPYC).", "The learned potential PET-OMat, screening and relaxations of candidate slabs, 5 runs (at most 128 atoms): from 60 s (1 face) to 3.1 min (14 faces) on 16 vCPUs, summing to 8.1 min.", "r²SCAN+rVV10 single point, 36 runs: from 12 s (24 atoms, 6 k-points, cell with vacuum) to 9.8 min (64 atoms, 36 k-points, cell with vacuum) on 16 vCPUs, summing to 68 min.", "r²SCAN+rVV10 single point, 5 runs (8 atoms): from 18 s (128 k-points) to 38 s (160 k-points) on 4 vCPUs (AMD EPYC), summing to 2.6 min.", "r²SCAN+rVV10 relaxation in a fixed cell, 9 runs (cell with vacuum): from 42 s (24 atoms, 9 k-points, 6 steps) to 4.2 min (80 atoms, 6 k-points, 8 steps) on 16 vCPUs (AMD EPYC), summing to 16 min.", "HSE06 single point with band energies, 2 runs (8 atoms, 75 k-points): 34 s (bands at 1 k-point) and 54 s (bands at 3 k-points) on 16 vCPUs (AMD EPYC).", "HSE06 single point (8 atoms, 75 k-points): 57 s on 16 vCPUs (AMD EPYC).", "r²SCAN+rVV10 single point with band energies (8 atoms, 75 k-points, bands at 1 k-point): 12 s on 4 vCPUs (AMD EPYC).", "r²SCAN+rVV10 single point with band energies, 3 runs (cell with vacuum): from 89 s (40 atoms, 16 k-points, bands at 17 k-points) to 4.4 min (80 atoms, 12 k-points, bands at 12 k-points) on 16 vCPUs (AMD EPYC), summing to 7.7 min.", "HSE06 single point, 2 runs (24 atoms, cell with vacuum): 2.0 min (6 k-points) and 2.6 min (9 k-points) on 16 vCPUs (AMD EPYC).", "Together these used 29 vCPU-hours.", "These runs were for 9 cuts of its faces together."]}}